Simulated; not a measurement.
{"formula": "Sr3GeO5", "space_group": "P4/ncc", "property": "point defect", "of": {"defect": "N on O's site", "site": ["O", "16g", 0.0755, 0.663, 0.4023]}, "method": {"name": "r²SCAN supercell at one k-point, searched from several starting structures in PBEsol, relaxed in VASP, given its energies by single points in our DFT code, corrected for its size, and set against HSE06's band edges", "program": "VASP 6.6.1 for the supercells' structures, with our DFT code for their energies, our DFT code for the band edges and the permittivity, and pydefect 0.10.1 for the correction", "known_error": "Twenty-four acceptors' levels were 0.26 eV from measured ones on average, and mostly too deep; formation energies were 0.5 eV off for Schottky and Frenkel pairs, nearly all in halides, and a like calculation of neutral oxygen vacancies was 0.8 eV off. All those tests but the oxygen vacancies' had VASP's energies for the supercells, and not our DFT code's. The cells weren't relaxed again in our DFT code, which would usually change the energies only slightly. A capture's relaxation and emission peak are more sensitive to that."}, "notes": ["Charges from +1 to −1 were calculated, in a supercell of 72 atoms whose images lie 10.0 Å apart. There, at one mean-value k-point, away from Γ, VASP relaxed eleven defect structures with PBEsol, and then, with r²SCAN, the best at each charge that the defect held. A relaxation stops, often at its first step in the second functional, once it is predicted to gain under 4 meV more in the first or 8 meV in the second, and that gain is counted. One that runs out of steps may have up to 50 meV left. The size correction (after Kumagai and Oba) uses a static permittivity of 11.0 to 14.0 by axis. Of two sites it is on the one that is lowest at a charge of −1, by 1.58 eV in PBEsol. Its other charges were started only there, and on another site its levels may differ.", "The remaining notes are on the crystal's structure and ground state.", "The gap in r²SCAN is typically 20 to 30% too narrow, by our tests."], "caution": "Some of these results are doubtful; see the notes after them.", "values": {"host_band_gap_eV": 4.62, "stable_charges": null, "transition_levels": [{"charges": "+1/0", "above_valence_band_eV": null, "below_conduction_band_eV": null}, {"charges": "0/-1", "above_valence_band_eV": null, "below_conduction_band_eV": null}], "formation_energy_with_fermi_level_at_valence_band_top_eV": {"+1": null, "0": 2.58, "-1": 4.08}, "formation_energy_with_fermi_level_in_mid_gap_eV": 1.77, "growth_for_these_energies": {"favours_the_defect": "most", "chemical_potentials_from_elements_at_0_K_eV": {"N": -1.03, "O": -3.66}, "in_equilibrium_with": ["the phases into which the crystal would decompose, in its place", "elemental Ge", "N₂ gas at 1000 K and 1 bar", "solid SrO from the Materials Project", "solid Sr₂GeO₄ from the Materials Project"]}, "unpaired_electrons": {"+1": null, "0": 1, "-1": 0}, "capture_of_a_carrier": {"charge_before": 0, "captures": "electron", "zero_phonon_line_eV": 3.13, "relaxation_energy_eV": 1.1, "mean_phonon_energy_meV": 52, "huang_rhys_factor": null, "classical_barrier_to_nonradiative_capture_eV": null, "emission_peak_if_radiative_eV": 2.03, "emission_width_at_300_K_eV": 0.65}}, "structure": {"origin_choice": 2, "cell": {"a": 7.074, "c": 11.116}, "sites": [["Sr", "4c", 0.25, 0.25, 0.0114], ["Sr", "8f", 0.0558, 0.9442, 0.25], ["Ge", "4b", 0.75, 0.25, 0], ["O", "4c", 0.25, 0.25, 0.2921], ["O", "16g", 0.0755, 0.663, 0.4023]], "relaxed_in": "r²SCAN", "starting_structure": "a calculated one from the Alexandria database"}, "ground_state": {"method": "r²SCAN", "program": "our DFT code", "energy_above_hull_meV_per_atom": 6, "magnetic_order": "none"}, "notes_on_the_results": {"notes": ["Aligned by the mean electrostatic potential, HSE06's valence-band top lies 0.75 eV below r²SCAN's, and its conduction-band bottom 0.21 eV above r²SCAN's, whose gap is 3.67 eV with the supercell's settings. Unless it is said below, a deep level stays put while those edges move, so its depth changes by that edge's shift.", "The formation energies and levels are from single points in our DFT code with r²SCAN, at the same k-point, on the structures that VASP relaxed: the perfect cell's and the defect's at charges of +1, 0 and −1. The elements' energies are our DFT code's too, as the chemical potentials are. The structures, the spins, the orbitals that decide which states count and the relaxation that follows a capture are VASP's. So are r²SCAN's own gap and band edges above, and the energy by which the perfect crystal traps a carrier, which therefore compares only roughly with the energies here.", "At a charge of −1, it has 1 Ge at 1.78 Å and 3 Sr at 2.42 to 2.69 Å, where O had 1 Ge at 1.76 Å and 3 Sr at 2.47 to 2.62 Å. At a charge of 0, with one unpaired electron and 70% of the atoms' spin on one N, it has 1 Ge at 1.83 Å and 3 Sr at 2.50 to 2.72 Å, where O had 1 Ge at 1.76 Å and 3 Sr at 2.47 to 2.62 Å. At a charge of +1, with two unpaired electrons and 73% of the atoms' spin on one N and one O, it has 1 Ge at 1.85 Å and 1 Sr at 2.54 Å, where O had 1 Ge at 1.76 Å and 3 Sr at 2.47 to 2.62 Å (of which 2 Sr are now 2.79 to 2.83 Å away), and lies 0.3 Å off the site.", "These energies put the crystal 6 meV per atom above its competing phases of other formulas, which is within the functional's error, so it is taken as level with them, which narrows the chemical potentials' range or fixes them.", "At a charge of 0 the defect can capture an electron from the conduction-band bottom, which frees 3.13 eV. The atoms then move, by 3.1 amu^½ Å in mass-weighted distance, and give 1.10 eV to phonons, so the emission peaks at 2.03 eV. Of that relaxation, 0.43 eV is the correction for the cell's size, mostly for the ions' polarisation beyond it. The motion and its forces are only those within the cell. By the forces that set off that motion, the phonons' mean energy is 52 meV. That makes the band 0.56 eV wide at half its height in the cold, and 0.65 eV at 300 K. The classical barrier to capture and the Huang–Rhys factor are too sensitive to the small forces that were left on the initial structure to be given. Any error in HSE06's gap passes into these energies. Stiff modes rule the phonons' mean energy, so a Huang–Rhys factor made from it would be a lower bound. The electron is taken from its band's edge, though by this method it first traps itself in this crystal, by 0.43 eV, which would lower the zero-phonon line by as much. In our tests in GaN, this method's emission peaks were 0.15 to 0.9 eV too low.", "N₂ and O₂ are taken as no richer than at 1000 K and 1 bar, and all else is at 0 K. With the Fermi level less than 0.55 eV below the conduction-band bottom its energy is below zero, so it would form until it had pushed the Fermi level back.", "By this method, the last hole at a charge of +1 is bound hardly more deeply, if at all, than one that traps itself in the perfect crystal, which gains 0.84 eV with its self-interaction avoided. So it may belong or pass to the host, and that charge may not be stable. Each charge's spin was chosen at a k-point that splits degenerate levels, and in PBEsol unless another came close there, so a higher one may be the true one. Only the nearest neighbours are listed, so longer bonds may be left out. HSE06 often makes so wide a gap too narrow, by a few tenths of an eV or, in the widest, by over 2 eV, so levels may lie further from one edge or both than is given, and one just inside the true gap may be missed. The edges' error also passes into the formation energies of charged states, and of those with a shallow or localised carrier.", "With two or more holes, this defect may have a lower structure than the search found, since the atoms around it can then bond or move in more ways than were tried. So the values that this is likeliest to change aren't given, and the others are for the structures that were found."]}, "run_times": {"this_property": ["Our DFT code, r²SCAN single point (36 atoms, 16 k-points): 12 s on 4 vCPUs (Intel Xeon).", "Our DFT code, HSE06 single point with band energies (36 atoms, 18 k-points, bands at 1 k-point): 2.5 min on 16 vCPUs (Intel Xeon).", "Our DFT code, r²SCAN single point with band energies (36 atoms, 32 k-points, bands at 4 k-points): 21 s on 4 vCPUs (Intel Xeon).", "Our DFT code, r²SCAN DFPT Γ-point phonons, permittivity and Born charges with their ground state (36 atoms, 16 k-points, further k-points of its own for the field's response): 1.8 min on 16 vCPUs (AMD EPYC).", "pydefect, finite-size charge corrections, 13 runs: 2 to 3 s each on 4 vCPUs, summing to 33 s.", "Our DFT code, r²SCAN single point, 4 runs (72 atoms, 1 k-point): from 20 s (charged cell) to 53 s (spin-polarised) on 4 vCPUs (Intel Xeon), summing to 2.2 min.", "Its runs, timed or not, include those on the perfect crystal, and any on an element, but not those behind its hull of competing phases."]}}